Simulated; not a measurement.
{"formula": "GdWO4Cl", "space_group": "C2/m", "property": "infrared spectrum", "method": {"name": "r²SCAN, from the harmonic vibrations at Γ and the Born charges, with those charges from Berry phases, and with the electronic permittivity in HSE06", "program": "dft", "known_error": "In our tests of r²SCAN on 200 measured infrared and Raman lines of 41 crystals, half of the frequencies were within 1.6% and nine in ten within 7%, soft ones worst, but no intensity was compared with a measurement; none of those tests was on a magnet."}, "notes": ["In our tests HSE06's electronic permittivity was 5% below the measured one in MnO, and 7 to 25% below PBEsol+U's in four oxides.", "By symmetry, the optical modes are 13Ag + 8Bg, seen in Raman spectra alone; and 7Au + 11Bu, seen in infrared spectra alone.", "Only a few kinds of bond are examined in naming a mode's motion, so it may also stretch others.", "The lines are at their harmonic, transverse frequencies. Stability away from Γ wasn't calculated. Intensities are areas, averaged over directions and for a mole of the formula as it's written. A relative one has the largest as 100, and is null where symmetry forbids the line. Brackets give the direction of the field that is absorbed. Only the main shares of the kinetic energy are given.", "The values leave out spin–orbit coupling.", "The remaining notes are on the crystal's structure and ground state.", "In a wide-gap oxide of Ti, V, Nb, Ta, Mo or W, the gap in r²SCAN is typically 0 to 15% below the measured edge of absorption, by our tests.", "r²SCAN can choose the wrong magnetic order, or give one to a crystal that really has none."], "caution": "Some of these results are doubtful; see the notes after them.", "structure": {"cell": {"a": 10.356, "b": 7.347, "c": 6.916, "beta": 107.36}, "sites": [["Gd", "4i", 0.2227, 0, 0.1154], ["W", "4i", 0.3632, 0, 0.7338], ["O", "4i", 0.2968, 0, 0.4686], ["O", "4i", 0.4582, 0, 0.1968], ["O", "8j", 0.1987, 0.3114, 0.155], ["Cl", "4i", 0.0106, 0, 0.764]], "relaxed_in": "r²SCAN", "starting_structure": "a calculated one from the Materials Project"}, "values": {"infrared_active_lines": 18, "strongest_line_cm-1": 901, "its_intensity_km_per_mol": 1386, "total_intensity_km_per_mol": 5060, "highest_polar_longitudinal_frequency_cm-1": 1003, "lines": [{"frequency_cm-1": 49, "symmetry": "Bg", "relative_intensity": null, "raman_active": true, "kinetic_energy": "Cl 78%"}, {"frequency_cm-1": 66, "symmetry": "Au (∥ b)", "relative_intensity": 0, "raman_active": false, "kinetic_energy": "Cl 70%, O 18%"}, {"frequency_cm-1": 73, "symmetry": "Bg", "relative_intensity": null, "raman_active": true, "kinetic_energy": "W 56%, O 26%", "motion": "shifts WO₄ groups"}, {"frequency_cm-1": 83, "symmetry": "Ag", "relative_intensity": null, "raman_active": true, "kinetic_energy": "Gd 50%, W 39%"}, {"frequency_cm-1": 97, "symmetry": "Ag", "relative_intensity": null, "raman_active": true, "kinetic_energy": "O 48%, Gd 24%, W 19%"}, {"frequency_cm-1": 107, "symmetry": "Bg", "relative_intensity": null, "raman_active": true, "kinetic_energy": "Gd 46%, O 44%"}, {"frequency_cm-1": 109, "symmetry": "Ag", "relative_intensity": null, "raman_active": true, "kinetic_energy": "W 35%, O 32%, Gd 27%"}, {"frequency_cm-1": 122, "symmetry": "Bu (⊥ b)", "relative_intensity": 3, "raman_active": false, "kinetic_energy": "Cl 40%, W 25%, Gd 23%"}, {"frequency_cm-1": 125, "symmetry": "Au (∥ b)", "relative_intensity": 2, "raman_active": false, "kinetic_energy": "O 80%", "motion": "turns WO₄ groups"}, {"frequency_cm-1": 138, "symmetry": "Au (∥ b)", "relative_intensity": 7, "raman_active": false, "kinetic_energy": "Gd 45%, O 32%, W 17%"}, {"frequency_cm-1": 143, "symmetry": "Bu (⊥ b)", "relative_intensity": 12, "raman_active": false, "kinetic_energy": "Gd 59%, W 30%"}, {"frequency_cm-1": 146, "symmetry": "Ag", "relative_intensity": null, "raman_active": true, "kinetic_energy": "Gd 54%, W 29%"}, {"frequency_cm-1": 152, "symmetry": "Ag", "relative_intensity": null, "raman_active": true, "kinetic_energy": "W 36%, Gd 33%, O 31%"}, {"frequency_cm-1": 177, "symmetry": "Bu (⊥ b)", "relative_intensity": 15, "raman_active": false, "kinetic_energy": "Cl 50%, Gd 36%"}, {"frequency_cm-1": 180, "symmetry": "Bg", "relative_intensity": null, "raman_active": true, "kinetic_energy": "O 82%", "motion": "turns WO₄ groups"}, {"frequency_cm-1": 200, "symmetry": "Bg", "relative_intensity": null, "raman_active": true, "kinetic_energy": "O 58%, Gd 22%, W 19%"}, {"frequency_cm-1": 207, "symmetry": "Bu (⊥ b)", "relative_intensity": 11, "raman_active": false, "kinetic_energy": "Cl 81%"}, {"frequency_cm-1": 207, "symmetry": "Ag", "relative_intensity": null, "raman_active": true, "kinetic_energy": "Cl 79%"}, {"frequency_cm-1": 216, "symmetry": "Au (∥ b)", "relative_intensity": 3, "raman_active": false, "kinetic_energy": "O 78%", "motion": "turns WO₄ groups"}, {"frequency_cm-1": 216, "symmetry": "Bu (⊥ b)", "relative_intensity": 0, "raman_active": false, "kinetic_energy": "O 93%", "motion": "turns WO₄ groups"}, {"frequency_cm-1": 227, "symmetry": "Ag", "relative_intensity": null, "raman_active": true, "kinetic_energy": "Cl 90%"}, {"frequency_cm-1": 264, "symmetry": "Au (∥ b)", "relative_intensity": 3, "raman_active": false, "kinetic_energy": "O 92%", "motion": "bends WO₄ groups"}, {"frequency_cm-1": 277, "symmetry": "Bu (⊥ b)", "relative_intensity": 6, "raman_active": false, "kinetic_energy": "O 88%", "motion": "bends WO₄ groups"}, {"frequency_cm-1": 297, "symmetry": "Bg", "relative_intensity": null, "raman_active": true, "kinetic_energy": "O 95%", "motion": "bends WO₄ groups"}, {"frequency_cm-1": 304, "symmetry": "Ag", "relative_intensity": null, "raman_active": true, "kinetic_energy": "O 89%", "motion": "bends WO₄ groups"}, {"frequency_cm-1": 328, "symmetry": "Bu (⊥ b)", "relative_intensity": 2, "raman_active": false, "kinetic_energy": "O 88%", "motion": "bends WO₄ groups"}, {"frequency_cm-1": 330, "symmetry": "Bg", "relative_intensity": null, "raman_active": true, "kinetic_energy": "O 96%", "motion": "bends WO₄ groups"}, {"frequency_cm-1": 332, "symmetry": "Au (∥ b)", "relative_intensity": 0, "raman_active": false, "kinetic_energy": "O 98%", "motion": "bends WO₄ groups"}, {"frequency_cm-1": 359, "symmetry": "Ag", "relative_intensity": null, "raman_active": true, "kinetic_energy": "O 96%", "motion": "bends WO₄ groups"}, {"frequency_cm-1": 379, "symmetry": "Ag", "relative_intensity": null, "raman_active": true, "kinetic_energy": "O 91%", "motion": "bends WO₄ groups"}, {"frequency_cm-1": 383, "symmetry": "Bu (⊥ b)", "relative_intensity": 6, "raman_active": false, "kinetic_energy": "O 87%", "motion": "bends WO₄ groups"}, {"frequency_cm-1": 781, "symmetry": "Au (∥ b)", "relative_intensity": 99, "raman_active": false, "kinetic_energy": "O 89%", "motion": "stretches W–O antisymmetrically"}, {"frequency_cm-1": 821, "symmetry": "Bg", "relative_intensity": null, "raman_active": true, "kinetic_energy": "O 90%", "motion": "stretches W–O antisymmetrically"}, {"frequency_cm-1": 822, "symmetry": "Bu (⊥ b)", "relative_intensity": 88, "raman_active": false, "kinetic_energy": "O 89%", "motion": "stretches W–O antisymmetrically"}, {"frequency_cm-1": 833, "symmetry": "Ag", "relative_intensity": null, "raman_active": true, "kinetic_energy": "O 89%", "motion": "stretches W–O antisymmetrically"}, {"frequency_cm-1": 858, "symmetry": "Ag", "relative_intensity": null, "raman_active": true, "kinetic_energy": "O 88%", "motion": "stretches W–O antisymmetrically"}, {"frequency_cm-1": 901, "symmetry": "Bu (⊥ b)", "relative_intensity": 100, "raman_active": false, "kinetic_energy": "O 90%", "motion": "stretches W–O antisymmetrically"}, {"frequency_cm-1": 988, "symmetry": "Bu (⊥ b)", "relative_intensity": 7, "raman_active": false, "kinetic_energy": "O 100%", "motion": "stretches W–O symmetrically"}, {"frequency_cm-1": 996, "symmetry": "Ag", "relative_intensity": null, "raman_active": true, "kinetic_energy": "O 100%", "motion": "stretches W–O symmetrically"}]}, "ground_state": {"method": "r²SCAN", "program": "dft", "energy_above_hull_meV_per_atom": 0, "magnetic_order": "antiferromagnetic", "kind_of_order_is_decided_in_this_method": false}, "notes_on_the_results": {"notes": ["The second strongest line, at 781 cm⁻¹, is 99% as strong as the strongest, so a small error could make them change places.", "The Born charges, as means over directions and each element's atoms, are 4.54 for Gd, 4.35 for W, −1.92 for O and −1.20 for Cl. A line's dipole needn't follow from the mean Born charges, since their principal values run from −4.19 to −0.66 for O and from −1.78 to −0.74 for Cl.", "The remaining notes are on the crystal's structure and ground state.", "The magnetic order is undecided, since the lowest states are too close to rank with confidence.", "The gap depends on the order: in r²SCAN and on the same k-points, another state, with a net moment of 7.0 μB per formula unit, has a gap that is 0.07 eV narrower."]}, "run_times": {"this_property": ["r²SCAN finite-difference Γ-point phonons with their ground state (14 atoms, 45 k-points, spin-polarised): 6.5 min on 16 vCPUs (AMD EPYC).", "r²SCAN single point with Berry-phase polarisation, 11 runs (14 atoms, 4×4×4 k-mesh, spin-polarised): 37 to 45 s each on 4 vCPUs (AMD EPYC), summing to 7.6 min.", "r²SCAN single point with Berry-phase polarisation, 16 runs (14 atoms, 4×4×4 k-mesh, spin-polarised): 12 to 19 s each on 16 vCPUs (AMD EPYC), summing to 4.3 min.", "HSE06 single point (14 atoms, 12 k-points, spin-polarised): 28 s on 16 vCPUs (AMD EPYC).", "HSE06 DFPT permittivity and Born charges with their ground state (14 atoms, 12 k-points, further k-points of its own for the field's response, spin-polarised): 6.3 min on 16 vCPUs (AMD EPYC).", "Together these used 5.2 vCPU-hours."]}}